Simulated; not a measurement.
{"material": "amorphous In₅₇Ga₂₄Sn₁₉ oxide", "family": "amorphous oxide semiconductors", "design": {"base": "In", "second": "Sn", "second_percent": 19, "third": "Ga", "third_percent": 24, "fourth": null, "fourth_percent": 0}, "nominal_atomic_percent": {"Ga": 9.25, "In": 21.97, "O": 61.46, "Sn": 7.32}, "method": "One cell of this glass, which learned potentials quenched from the melt and DFT then relaxed. One cell's values scatter about the glass's. Springs kept the hot anions from pairing. So fast a quench leaves more disorder than a real glass has, and the composition may really crystallise or unmix. VASP then calculated the cells in r²SCAN+rVV10 at one k-point, without spin. A cell counts as relaxed if no force is over 0.15 eV/Å. A learned potential proposes how the ions follow a strain or a field, and directions in which it slides are pinned. That can leave one cell's modulus a fifth too high. The moduli are Voigt's averages, an upper bound. Neighbours are counted within 1.32 times the cation's usual distance to its three nearest anions, and their means are over the cations. The mean bond length averages each kind of bond's median. The formation energy is from the elements' crystals and molecules, whose runs had their own cutoff and k-meshes, with no correction. The electrons' responses are plain r²SCAN's. ε∞ is from our DFT code, by perturbation theory on a 3×3×3 mesh, with the cells as VASP had relaxed them. The ions' part of κ is VASP's, with Born charges from a finite field at one k-point. The spectrum is VASP's, of independent electrons on a 3×3×3 mesh, with the empty bands raised by HSE06's shift. Tauc's line is fitted where α is 30,000 to 200,000 per cm, and no gap is given where it ends well below the cells' lowest transitions. The index is at 633 nm, from our DFT code's ε∞, with that spectrum's dispersion.", "check_against_measurements": {"summary": "Against measurements on dense films and bulk glasses of oxides and oxynitrides, this method's mean error, and its root-mean-square error in a change, were: density 1% low and 5% (45 cases); Young's modulus 18% low and 21% (29 cases); index 1% high and 3% (34 cases); dielectric constant κ 3% low and 37% (76 cases); Tauc gap 13% low and 23% (31 cases, and 1 with no value). Over amorphous materials of all sorts, they were 1% high and 2% for 50 bond lengths, and 1% high and 13% for 53 coordination numbers. No formation energy or thermal conductivity was compared. Those cases had ε∞ from VASP's finite field at one k-point, so the index and κ with our DFT code's ε∞ haven't been compared with measurements.", "properties": {"density": {"bar": "met", "least_change_taken_as_resolved": "12%"}, "Young's modulus": {"bar": "missed, with an error in a change of 21% (23% among films), against a bar of 11% and 64% for predicting no change", "least_change_taken_as_resolved": "26%"}, "refractive index": {"bar": "missed, with an error in a change of 4.1% among films, against a bar of 3.5% and 19% for predicting no change", "least_change_taken_as_resolved": "7%"}, "dielectric constant κ": {"bar": "missed, with an error in a change of 37% (45% among films), against a bar of 15% and 90% for predicting no change", "least_change_taken_as_resolved": "57%"}, "mean bond length": {"bar": "missed, with an error in a change of 2.7% among films, against a bar of 2% and 22% for predicting no change", "least_change_taken_as_resolved": "4%"}, "mean coordination number": {"bar": "missed, with an error in a change of 13% (15% among films), against a bar of 10% and 69% for predicting no change", "least_change_taken_as_resolved": "17%"}}}, "atoms_in_the_cell": {"Ga": 9, "In": 21, "O": 59, "Sn": 7}, "density_g_per_cm3": 6.614, "youngs_modulus_gpa": 128.665, "mean_coordination": 5.514, "mean_bond_length_angstrom": 2.092, "formation_energy_ev_per_atom": -1.832, "static_dielectric_constant": 15.279, "refractive_index": 2.159, "bulk_modulus_gpa": 124.709, "shear_modulus_gpa": 48.441, "electronic_dielectric_constant": 4.374, "hse06_gap_between_levels_at_gamma_ev": 2.047, "failures": [], "structure_from_the_learned_potential": {"cubic_cell_side_angstrom": 10.689, "positions_angstrom": {"Ga": [[2.407, 4.104, 9.954], [2.655, 8.419, 9.103], [8.338, 5.576, 4.242], [10.237, 7.315, 2.882], [4.715, 6.43, 10.14], [2.869, 9.792, 6.277], [5.724, 3.741, 8.678], [0.997, 4.841, 4.579], [7.658, 6.803, 1.011]], "In": [[8.333, 5.903, 7.723], [6.726, 3.283, 5.472], [10.63, 9.586, 8.158], [0.367, 7.466, 6.031], [2.385, 6.305, 1.959], [5.577, 0.644, 7.063], [3.53, 9.63, 0.937], [1.183, 10.457, 3.298], [8.396, 1.394, 8.488], [6.438, 4.03, 1.67], [0.385, 1.125, 0.268], [5.391, 7.341, 7.274], [9.53, 4.106, 10.479], [2.732, 2.897, 1.994], [5.136, 0.967, 3.06], [3.123, 2.359, 5.288], [4.526, 5.154, 4.13], [0.21, 3.456, 7.259], [3.099, 5.216, 7.191], [7.404, 8.937, 9.367], [0.027, 6.86, 9.995]], "O": [[0.98, 8.624, 9.787], [5.325, 1.584, 5.118], [9.307, 4.195, 8.334], [2.174, 3.325, 8.109], [7.541, 10.629, 6.529], [4.057, 6.673, 5.705], [9.715, 1.711, 6.926], [4.644, 1.909, 8.804], [6.309, 7.777, 4.894], [0.475, 6.744, 1.389], [7.445, 7.926, 7.41], [4.848, 3.095, 2.622], [8.505, 3.79, 1.626], [6.74, 2.547, 7.499], [0.915, 6.776, 4.055], [2.285, 2.307, 10.541], [4.234, 0.927, 1.005], [6.044, 5.919, 0.781], [0.875, 0.661, 8.879], [6.286, 5.436, 8.098], [9.488, 2.126, 10.038], [3.062, 0.855, 6.802], [2.516, 9.276, 4.55], [9.132, 7.168, 5.057], [9.954, 4.488, 3.917], [9.56, 0.905, 1.766], [3.108, 4.699, 0.89], [4.105, 6.86, 2.984], [10.632, 1.169, 4.158], [8.501, 6.611, 2.631], [1.142, 5.515, 6.427], [8.165, 2.217, 4.273], [7.903, 10.111, 4.047], [0.594, 2.876, 1.725], [3.467, 10.073, 9.415], [10.134, 9.14, 2.803], [10.038, 7.288, 7.946], [8.712, 6.185, 10.283], [6.44, 3.129, 10.357], [4.354, 3.972, 5.935], [3.357, 7.595, 0.284], [4.13, 4.716, 9.225], [9.041, 10.142, 9.279], [0.753, 4.927, 9.885], [6.796, 0.681, 1.593], [6.593, 4.755, 3.748], [4.705, 9.6, 2.801], [7.984, 4.883, 5.914], [9.904, 9.541, 6.055], [1.23, 3.161, 5.453], [6.547, 0.187, 9.079], [2.531, 4.575, 3.52], [1.727, 8.764, 7.228], [1.652, 10.427, 1.322], [4.685, 9.37, 6.395], [5.666, 7.875, 9.401], [7.728, 8.662, 0.819], [3.491, 6.96, 8.378], [2.883, 1.341, 3.484]], "Sn": [[7.93, 8.718, 5.585], [9.084, 0.713, 5.327], [2.733, 1.294, 8.818], [5.774, 1.254, 10.556], [8.382, 10.078, 2.102], [4.453, 8.309, 4.32], [9.68, 2.686, 2.914]]}}, "structure_relaxed_by_dft": {"cubic_cell_side_angstrom": 10.652, "positions_angstrom": {"Ga": [[2.398, 4.101, 9.927], [2.626, 8.406, 9.079], [8.31, 5.553, 4.221], [10.176, 7.28, 2.882], [4.657, 6.402, 10.148], [2.866, 9.759, 6.252], [5.696, 3.719, 8.64], [0.998, 4.81, 4.574], [7.601, 6.784, 0.984]], "In": [[8.31, 5.879, 7.716], [6.704, 3.291, 5.472], [10.573, 9.579, 8.11], [0.393, 7.453, 5.993], [2.338, 6.29, 1.986], [5.557, 0.631, 7.035], [3.521, 9.6, 0.946], [1.18, 10.421, 3.305], [8.36, 1.427, 8.484], [6.419, 4.005, 1.672], [0.386, 1.087, 0.259], [5.363, 7.3, 7.266], [9.519, 4.101, 10.468], [2.734, 2.865, 1.98], [5.144, 0.958, 3.068], [3.119, 2.362, 5.266], [4.516, 5.134, 4.113], [0.198, 3.442, 7.259], [3.084, 5.194, 7.167], [7.383, 8.903, 9.316], [0.016, 6.867, 9.948]], "O": [[0.948, 8.646, 9.773], [5.319, 1.572, 5.104], [9.246, 4.151, 8.331], [2.175, 3.314, 8.075], [7.508, 10.565, 6.506], [4.031, 6.652, 5.681], [9.676, 1.695, 6.913], [4.634, 1.934, 8.786], [6.312, 7.716, 4.836], [0.425, 6.671, 1.369], [7.417, 7.892, 7.372], [4.837, 3.079, 2.63], [8.478, 3.78, 1.626], [6.729, 2.521, 7.47], [0.96, 6.748, 4.003], [2.278, 2.298, 10.508], [4.211, 0.941, 1.018], [5.997, 5.881, 0.789], [0.875, 0.673, 8.818], [6.252, 5.392, 7.993], [9.483, 2.125, 10.017], [3.094, 0.854, 6.779], [2.503, 9.215, 4.532], [9.14, 7.16, 4.984], [9.932, 4.486, 3.879], [9.526, 0.907, 1.757], [3.094, 4.705, 0.906], [4.085, 6.836, 2.961], [10.588, 1.173, 4.15], [8.439, 6.584, 2.604], [1.127, 5.504, 6.411], [8.122, 2.215, 4.256], [7.857, 10.074, 4.019], [0.597, 2.881, 1.709], [3.47, 10.056, 9.382], [10.099, 9.109, 2.779], [10.003, 7.282, 7.904], [8.658, 6.175, 10.212], [6.446, 3.118, 10.32], [4.363, 3.957, 5.936], [3.308, 7.579, 0.295], [4.122, 4.708, 9.212], [9.009, 10.132, 9.272], [0.753, 4.933, 9.801], [6.776, 0.68, 1.578], [6.574, 4.74, 3.75], [4.701, 9.563, 2.795], [8.035, 4.843, 5.906], [9.886, 9.515, 6.006], [1.215, 3.13, 5.458], [6.503, 0.168, 9.046], [2.541, 4.514, 3.535], [1.717, 8.746, 7.211], [1.646, 10.387, 1.326], [4.684, 9.317, 6.356], [5.65, 7.82, 9.388], [7.681, 8.644, 0.802], [3.446, 6.938, 8.343], [2.871, 1.313, 3.485]], "Sn": [[7.908, 8.677, 5.55], [9.038, 0.717, 5.312], [2.728, 1.307, 8.78], [5.75, 1.251, 10.52], [8.354, 10.041, 2.083], [4.451, 8.268, 4.307], [9.655, 2.676, 2.907]]}}, "run_times": ["r²SCAN response to a field in our DFT code, 4 runs (96 to 101 atoms): 26 to 31 s each on one H100."]}